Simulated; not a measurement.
{"formula": "LiZnH3", "space_group": "P2_1/m", "property": "effective masses", "method": {"name": "r²SCAN+rVV10 without spin–orbit coupling or phonons, as the bare bands' conductivity masses, averaged over each edge's carriers at 300 K", "program": "The DFT code and BoltzTraP2 26.3.1", "known_error": "In our tests against HSE06 with spin–orbit coupling, r²SCAN's mean masses were 8% off for the electrons of 12 semiconductors and 13% off for the holes of nine, which were mostly too light."}, "notes": ["The layers lie in the ab plane.", "A carrier's mass is the harmonic mean over directions.", "The distance to the next band is the least at one k-point, among the states within 0.1 eV of the edge.", "Coordinates of k are in the reciprocal axes of the conventional cell.", "The remaining notes are on the crystal's structure and ground state.", "The gap in r²SCAN+rVV10 is typically 20 to 30% too narrow, by our tests."], "structure": {"cell": {"a": 5.202, "b": 2.81, "c": 6.759, "beta": 97.02}, "sites": [["Li", "2e", 0.1872, 0.25, 0.1475], ["Zn", "2e", 0.2958, 0.25, 0.708], ["H", "2e", 0.0721, 0.25, 0.8601], ["H", "2e", 0.5845, 0.25, 0.824], ["H", "2e", 0.7531, 0.25, 0.4367]], "relaxed_in": "r²SCAN+rVV10", "starting_structure": "a calculated one from the Alexandria database"}, "values": {"electron_mass_mₑ": 0.64, "electron_masses_by_direction_mₑ": {"along b": 0.28, "at 17° from [10−1]": 1.6, "at 2° from [101]": 2.2}, "electron_mass_within_layers_mₑ": 0.48, "electron_density_of_states_mass_mₑ": 3.1, "effective_density_of_conduction_states_at_300_K_per_cm3": 1.4e+20, "conduction_bottom_at": "near k = (0.05, 0.46, −0.16)", "distance_to_the_next_conduction_band_eV": 0.0, "hole_mass_mₑ": 0.76, "hole_masses_by_direction_mₑ": {"at 2° from a": 0.42, "along b": 0.68, "at 2° from the normal to the ab plane": 9.9}, "hole_mass_within_layers_mₑ": 0.52, "hole_density_of_states_mass_mₑ": 2.3, "effective_density_of_valence_states_at_300_K_per_cm3": 8.8e+19, "valence_top_at": "near k = (0, 0.46, 0)", "distance_to_the_next_valence_band_eV": 0.0}, "ground_state": {"method": "r²SCAN+rVV10", "program": "dft", "energy_above_hull_meV_per_atom": 41, "magnetic_order": "none"}, "run_times": {"this_property": ["r²SCAN+rVV10 single point with band energies, 5 runs (10 atoms, 96 k-points): from 5 s (bands at 271 k-points) to 6 s (bands at 320 k-points) on 16 vCPUs (Intel Xeon), summing to 27 s.", "r²SCAN+rVV10 single point with band energies (10 atoms, 96 k-points, bands at 2 k-points): 6 s on 4 vCPUs (Intel Xeon).", "BoltzTraP2, band interpolation and Boltzmann transport (10 atoms, 4 bands, 649 irreducible k-points): 13 s on 4 vCPUs (AMD EPYC).", "Together these used 8.5 vCPU-minutes."]}}